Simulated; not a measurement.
{"material": "amorphous SiO₂/largely crystalline HfO₂ with an oxide layer of 75% Ga and 25% Y", "family": "dipole layers between amorphous silica and largely crystalline hafnia", "design": {"dopant": "Ga", "codopant": "Y", "share": 25}, "added_cations_1e14_per_cm2": {"Ga": 5.44, "Y": 1.81}, "method": "Learned potentials made this structure. NEP89 quenched the two films, and PET-MAD relaxed them, and then, with every mass set to 25 u, melted the middle of the stack at 5000 K, held it at 3200 K for 4.5 ps, cooled it to 1400 K in 9 ps and then to 100 K, and relaxed it. r²SCAN at 500 eV (PAW, Γ point, dipole correction) then relaxed it for up to 12 steps, towards 0.12 eV/Å. Atoms tagged 0 stayed where the potentials put them, and those tagged 2 moved as one body. The undoped stacks' and crystalline oxides' values were calculated beforehand in the DFT code, with the same PAW files. A threshold shift is the vacuum step of a blank, which is the same stack with a layer of HfO₂, less this stack's.", "check_against_measurements": "This method missed its check: for six elements, differences between mean shifts were 0.32 V off, where 0.25 was allowed and predicting no change gives 0.44. That supports a large change's direction, and not its size. The other quantities are unchecked. No measured shift was compared for Ga. Measured with Y alone, in other stacks: −0.14 V for 0.1 nm of its oxide, and −0.22 V for 0.7 nm (Zheng et al., IEEE Transactions on Electron Devices, 2022).", "limits": "There is no silicon channel, gate metal or fixed charge, and the layer was put at the interface by hand. The potentials have no explicit long-range electrostatics. PET-MAD's energies favour large dipoles more than r²SCAN's do, so it probably exaggerates differences between layers. The slab's free faces can set its gap. The melt's height is fixed by an assumed volume for each oxide, which the added thickness mostly repeats.", "note": "This is one small glass. Its step scatters from glass to glass by 0.6 to 1.2 V, depending on the layer, so only the mean of many is a prediction. A state's shares are as the DFT code divides it among the atoms, and another division would give other shares.", "zero_of_the_shifts": "The blank only adds HfO₂ to HfO₂, which should shift nothing, yet its vacuum step lies 0.26 ± 0.05 V from that of the stack with no layer, for an unknown cause. So the zero of these shifts is unsure by about that much, and those from the blank were mostly more negative than the measured ones. This layer's mean shift is negative from the blank and positive from the stack with no layer, so the calculation doesn't show which way it moves a threshold.", "threshold_shift_of_all_cells_V": {"mean": -0.03, "standard_error": 0.063, "cells": 128, "mean_from_the_stack_with_no_layer": 0.234}, "r2SCAN": {"vacuum_step_hafnia_less_silica_eV": -1.157, "slab_gap_eV": 3.788, "highest_filled_state_shares": {"O": 0.93, "Si": 0.01, "Hf": 0.0, "Y": 0.04, "Ga": 0.02}, "lowest_empty_state_shares": {"O": 0.51, "Si": 0.01, "Hf": 0.3, "Y": 0.03, "Ga": 0.15}, "threshold_shift_V": 0.15, "largest_force_left_eV_per_angstrom": 0.126, "dopants": {"Ga": {"effective_coordination_number": 4.15, "oxygen_bond_angstrom": 1.876, "share_of_its_oxygens_on_Si": 0.11, "share_of_its_oxygens_on_Hf": 0.74}, "Y": {"effective_coordination_number": 4.39, "oxygen_bond_angstrom": 2.234, "share_of_its_oxygens_on_Si": 0.0, "share_of_its_oxygens_on_Hf": 0.88}}, "Si_O_Si_bridges": 45, "oxygens_on_one_Si": 6, "O_O_bonds": 0}, "structure_from_the_learned_potentials": {"cell_angstrom": [10.5, 10.5, 29.0], "elements": "O Si O Si O O O O O O Si O Si O O O O Si O Si O O O Si O O Si O O O O Si Si Si O O Si O Si O O O O O O O Si Si Si O Si O Si Si O Si O O O O Si O Si Si O O O O O O Si O O Hf O O Hf Hf Hf Hf O Hf O O Hf O Hf Hf Hf Hf O Hf O O O Hf O O Hf Hf O O O O O O O O O O O Hf Hf O O O O O Hf O Hf Hf O Hf Hf O O O Hf O O O O O O O Hf O O O O O O O O Y Ga O O Ga Ga Y O O O O Ga O O Ga O O Ga O", "tags": "01110011101001001010010001100110000011100011000111010000011110111111101121121222211212222111122112211222212212121121222121121112222112111112121111111111111111111111", "positions_angstrom": [[3.092, 1.121, 7.693], [0.993, 7.23, 11.978], [5.304, 5.876, 9.969], [5.871, 9.033, 10.928], [2.183, 6.984, 5.902], [3.866, 6.94, 7.942], [1.793, 2.107, 9.816], [0.132, 6.749, 10.689], [2.837, 0.595, 11.69], [9.058, 6.115, 8.611], [2.782, 9.684, 10.824], [5.565, 9.463, 7.535], [1.804, 0.98, 8.658], [3.955, 3.098, 15.451], [3.583, 2.873, 5.879], [0.832, 9.074, 6.54], [0.016, 4.367, 9.36], [8.568, 6.41, 7.101], [1.981, 10.052, 9.46], [7.041, 9.083, 8.096], [3.903, 4.361, 8.176], [1.763, 5.838, 12.547], [1.005, 6.893, 8.213], [4.42, 4.039, 6.662], [9.868, 6.897, 6.211], [5.979, 7.654, 11.774], [7.084, 0.926, 12.655], [9.535, 0.22, 5.532], [8.294, 2.97, 8.161], [0.704, 1.963, 12.322], [4.306, 9.225, 10.523], [8.001, 0.454, 6.065], [0.483, 0.132, 6.267], [3.167, 1.306, 6.088], [6.786, 10.088, 5.327], [8.024, 4.979, 6.478], [2.913, 5.018, 11.717], [6.783, 5.15, 12.242], [7.551, 3.803, 11.859], [7.524, 7.674, 7.342], [7.779, 2.079, 5.886], [0.487, 0.898, 7.714], [6.894, 8.891, 9.672], [1.397, 10.098, 14.409], [7.997, 10.326, 7.594], [5.934, 3.531, 6.868], [3.774, 6.914, 6.298], [9.13, 3.448, 9.466], [2.064, 2.014, 11.424], [2.012, 8.442, 11.563], [7.532, 3.424, 6.81], [8.646, 9.078, 15.327], [3.947, 5.738, 9.049], [5.308, 9.598, 5.938], [4.627, 8.132, 5.586], [0.841, 7.464, 6.689], [4.285, 0.281, 5.52], [9.532, 2.128, 10.331], [6.365, 10.329, 11.72], [0.216, 7.534, 13.343], [9.644, 2.057, 11.955], [4.343, 5.45, 5.834], [0.038, 6.026, 9.243], [5.638, 6.087, 11.585], [7.965, 4.153, 10.337], [2.811, 3.405, 11.829], [8.283, 3.544, 17.83], [2.755, 5.562, 10.165], [6.658, 0.618, 14.151], [1.712, 0.873, 5.455], [3.563, 4.438, 16.25], [6.683, 2.436, 12.097], [3.712, 3.15, 21.666], [9.019, 10.1, 19.428], [7.9, 4.89, 20.036], [8.912, 8.396, 23.621], [10.344, 10.182, 15.635], [10.209, 3.145, 23.249], [2.298, 8.398, 22.148], [4.961, 3.146, 23.251], [6.432, 10.146, 21.859], [3.87, 2.977, 19.476], [5.622, 6.28, 18.907], [8.961, 6.644, 21.663], [1.155, 8.3, 18.21], [8.912, 1.398, 23.621], [10.209, 6.645, 23.249], [10.21, 10.144, 23.25], [7.546, 1.395, 22.145], [1.43, 5.044, 18.446], [2.779, 4.909, 20.037], [3.912, 6.902, 19.593], [6.17, 8.334, 16.526], [8.961, 10.144, 21.664], [3.663, 8.398, 23.624], [1.035, 6.563, 14.956], [2.523, 8.471, 20.053], [3.662, 4.902, 23.625], [2.296, 4.898, 22.149], [7.082, 10.314, 15.923], [8.986, 3.436, 12.618], [0.853, 4.896, 23.671], [3.662, 1.399, 23.623], [8.912, 4.897, 23.622], [1.184, 6.647, 21.86], [9.905, 5.468, 15.32], [8.962, 3.146, 21.663], [6.106, 8.395, 23.669], [7.846, 1.491, 19.913], [6.434, 3.145, 21.86], [0.084, 6.487, 18.038], [4.96, 10.145, 23.25], [1.283, 1.207, 18.09], [2.602, 6.786, 18.103], [6.105, 1.395, 23.672], [10.406, 10.046, 17.727], [1.183, 3.146, 21.862], [1.184, 10.148, 21.861], [7.547, 4.895, 22.145], [0.458, 3.28, 18.02], [2.296, 1.397, 22.149], [9.184, 6.596, 19.55], [7.747, 8.248, 19.979], [7.546, 8.396, 22.146], [3.734, 10.264, 19.494], [0.781, 1.53, 16.2], [4.962, 8.71, 19.19], [3.712, 10.147, 21.665], [4.96, 6.645, 23.249], [6.432, 6.645, 21.858], [3.712, 6.648, 21.665], [5.709, 3.498, 18.796], [3.175, 4.042, 17.818], [0.854, 8.396, 23.673], [8.78, 1.104, 15.82], [2.416, 1.462, 20.037], [9.362, 3.192, 19.555], [7.897, 6.511, 17.847], [10.274, 1.314, 19.505], [0.854, 1.395, 23.673], [7.616, 9.89, 18.026], [6.105, 4.894, 23.671], [2.09, 5.059, 15.84], [5.087, 1.239, 19.823], [6.119, 1.356, 16.963], [8.156, 6.974, 15.584], [6.848, 4.938, 18.461], [0.735, 8.137, 16.143], [10.251, 8.418, 19.678], [2.972, 9.483, 14.917], [6.589, 8.111, 18.39], [9.69, 3.107, 16.111], [4.287, 5.58, 12.333], [3.441, 1.574, 17.911], [3.313, 7.695, 14.912], [10.468, 4.893, 19.937], [5.041, 7.117, 15.416], [4.366, 10.424, 15.5], [4.73, 5.526, 16.291], [4.362, 1.557, 16.28], [6.491, 6.729, 14.437], [2.394, 9.909, 17.956], [6.494, 1.767, 18.699], [8.738, 0.833, 12.505]]}, "structure_after_r2SCAN": {"cell_angstrom": [10.5, 10.5, 29.0], "elements": "O Si O Si O O O O O O Si O Si O O O O Si O Si O O O Si O O Si O O O O Si Si Si O O Si O Si O O O O O O O Si Si Si O Si O Si Si O Si O O O O Si O Si Si O O O O O O Si O O Hf O O Hf Hf Hf Hf O Hf O O Hf O Hf Hf Hf Hf O Hf O O O Hf O O Hf Hf O O O O O O O O O O O Hf Hf O O O O O Hf O Hf Hf O Hf Hf O O O Hf O O O O O O O Hf O O O O O O O O Y Ga O O Ga Ga Y O O O O Ga O O Ga O O Ga O", "tags": "01110011101001001010010001100110000011100011000111010000011110111111101121121222211212222111122112211222212212121121222121121112222112111112121111111111111111111111", "positions_angstrom": [[3.092, 1.121, 7.693], [0.978, 7.304, 11.915], [5.282, 5.916, 9.98], [5.879, 9.165, 10.919], [2.183, 6.984, 5.902], [3.866, 6.94, 7.942], [1.729, 2.124, 9.799], [0.094, 6.854, 10.634], [2.669, 0.652, 11.753], [9.058, 6.115, 8.611], [2.766, 9.762, 10.848], [5.565, 9.463, 7.535], [1.804, 0.98, 8.658], [3.113, 3.926, 15.401], [3.583, 2.873, 5.879], [0.832, 9.074, 6.54], [-0.009, 4.38, 9.41], [8.568, 6.41, 7.101], [1.982, 10.073, 9.466], [7.041, 9.083, 8.096], [3.903, 4.361, 8.176], [1.66, 5.9, 12.447], [1.005, 6.893, 8.213], [4.42, 4.039, 6.662], [9.868, 6.897, 6.211], [5.893, 7.776, 11.738], [6.903, 1.172, 12.615], [9.535, 0.22, 5.532], [8.294, 2.97, 8.161], [0.598, 2.168, 12.29], [4.327, 9.465, 10.548], [8.001, 0.454, 6.065], [0.483, 0.132, 6.267], [3.167, 1.306, 6.088], [6.786, 10.088, 5.327], [8.024, 4.979, 6.478], [2.836, 5.085, 11.691], [6.726, 5.334, 12.279], [7.49, 4.014, 11.799], [7.524, 7.674, 7.342], [7.779, 2.079, 5.886], [0.487, 0.898, 7.714], [6.887, 8.926, 9.668], [0.58, 10.812, 14.346], [7.997, 10.326, 7.594], [5.934, 3.531, 6.868], [3.774, 6.914, 6.298], [9.066, 3.514, 9.488], [1.964, 2.103, 11.414], [2.072, 8.466, 11.54], [7.532, 3.424, 6.81], [7.859, 9.838, 15.353], [3.947, 5.738, 9.049], [5.308, 9.598, 5.938], [4.627, 8.132, 5.586], [0.841, 7.464, 6.689], [4.285, 0.281, 5.52], [9.323, 2.211, 10.444], [6.499, 10.44, 11.665], [0.086, 7.789, 13.153], [9.52, 2.244, 12.064], [4.343, 5.45, 5.834], [0.034, 6.043, 9.244], [5.543, 6.214, 11.592], [7.93, 4.352, 10.289], [2.769, 3.466, 11.793], [7.469, 4.413, 17.759], [2.724, 5.584, 10.119], [6.064, 1.038, 13.955], [1.712, 0.873, 5.455], [2.76, 5.242, 16.244], [6.625, 2.634, 11.91], [2.878, 4.014, 21.606], [8.197, 10.964, 19.37], [7.063, 5.742, 19.979], [8.078, 9.261, 23.561], [9.523, 10.998, 15.558], [9.375, 4.01, 23.189], [1.464, 9.262, 22.088], [4.127, 4.01, 23.19], [5.599, 11.01, 21.799], [3.061, 3.81, 19.43], [4.782, 7.118, 18.879], [8.127, 7.509, 21.603], [0.316, 9.163, 18.176], [8.078, 2.263, 23.561], [9.375, 7.509, 23.189], [9.376, 11.009, 23.19], [6.712, 2.26, 22.085], [0.6, 5.882, 18.383], [1.943, 5.78, 19.982], [3.058, 7.738, 19.529], [5.345, 9.152, 16.477], [8.127, 11.009, 21.604], [2.829, 9.263, 23.564], [0.284, 7.358, 15.06], [1.683, 9.32, 19.99], [2.829, 5.767, 23.565], [1.463, 5.763, 22.089], [6.274, 11.098, 15.879], [8.882, 3.674, 12.639], [0.019, 5.76, 23.611], [2.829, 2.263, 23.563], [8.078, 5.762, 23.562], [0.35, 7.512, 21.8], [9.099, 6.289, 15.298], [8.129, 4.011, 21.602], [5.272, 9.259, 23.609], [7.012, 2.356, 19.838], [5.6, 4.01, 21.8], [-0.749, 7.342, 17.982], [4.126, 11.009, 23.19], [0.45, 2.058, 18.014], [1.762, 7.637, 18.032], [5.271, 2.26, 23.612], [9.572, 10.903, 17.677], [0.349, 4.011, 21.802], [0.35, 11.012, 21.801], [6.713, 5.76, 22.085], [-0.362, 4.112, 17.95], [1.462, 2.262, 22.089], [8.357, 7.448, 19.5], [6.904, 9.102, 19.925], [6.712, 9.261, 22.086], [2.897, 11.106, 19.438], [-0.036, 2.348, 16.11], [4.111, 9.555, 19.108], [2.878, 11.012, 21.605], [4.126, 7.51, 23.189], [5.599, 7.51, 21.798], [2.878, 7.513, 21.605], [4.901, 4.313, 18.73], [2.385, 4.876, 17.811], [0.02, 9.261, 23.613], [7.937, 1.923, 15.774], [1.596, 2.32, 19.97], [8.532, 4.043, 19.487], [7.06, 7.362, 17.824], [9.446, 2.17, 19.446], [0.02, 2.26, 23.613], [6.775, 10.748, 17.99], [5.271, 5.759, 23.611], [1.256, 5.846, 15.912], [4.268, 2.064, 19.746], [5.287, 2.172, 16.853], [7.364, 7.74, 15.588], [6.008, 5.776, 18.414], [-0.093, 9.003, 16.11], [9.406, 9.274, 19.632], [2.191, 10.264, 14.812], [5.748, 8.947, 18.354], [8.871, 3.93, 16.028], [4.2, 5.672, 12.312], [2.616, 2.406, 17.834], [2.541, 8.48, 14.904], [9.635, 5.744, 19.869], [4.266, 7.901, 15.384], [3.562, 11.279, 15.33], [3.922, 6.328, 16.271], [3.518, 2.364, 16.199], [5.714, 7.427, 14.432], [1.561, 10.756, 17.898], [5.665, 2.574, 18.602], [8.582, 1.121, 12.813]]}, "run_times": ["melt and quench of 2 cells with the learned potential PET-MAD, 64 runs (164 atoms): 2,656 to 9,174 s each on 4 vCPUs (AMD EPYC, Intel Xeon).", "r²SCAN relaxation, 128 runs (164 atoms): 116 to 869 s each on 16 vCPUs (AMD EPYC, Intel Xeon).", "HSE06 single point, 4 runs (164 atoms): 796 to 1,583 s each on 16 vCPUs (Intel Xeon)."]}